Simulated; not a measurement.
{"formula": "Hf2ZrPd4As4", "space_group": "Pm", "property": "Bader charges", "method": {"name": "r²SCAN, with Bader's analysis of the density", "program": "our DFT code", "known_error": "In our tests on over 100 crystals, our DFT code's and VASP's mean charges of an element differed by 0.01 e in the median, and by about 0.3 e at most, in perchlorates, where our DFT code's match a calculation with all the electrons."}, "notes": ["Sites are numbered by element in the order of the structure's list, and are given only where an element's atoms differ by 0.05 e or more.", "A Bader charge is not an oxidation state: in a salt it's usually smaller, and in an alloy it also counts how the atoms share the space.", "Our own script averages the atoms' charges, and gives any maximum of the density on a bond between two like atoms of a non-metal or metalloid to those atoms.", "Electrons between the atoms, as in an electride, count as an atom's unless the density has a maximum there.", "The values leave out spin–orbit coupling."], "structure": {"cell": {"a": 6.617, "b": 3.906, "c": 7.689, "beta": 90.35}, "sites": [["Hf", "1a", 0, 0, 0], ["Hf", "1b", 0.0798, 0.5, 0.3776], ["Zr", "1a", 0.5052, 0, 0.8672], ["Pd", "1a", 0.3957, 0, 0.2493], ["Pd", "1a", 0.9136, 0, 0.6247], ["Pd", "1b", 0.1789, 0.5, 0.7475], ["Pd", "1b", 0.6946, 0.5, 0.1277], ["As", "1a", 0.3177, 0, 0.5618], ["As", "1a", 0.7983, 0, 0.3139], ["As", "1b", 0.2869, 0.5, 0.062], ["As", "1b", 0.7794, 0.5, 0.8049]], "relaxed_in": "r²SCAN", "starting_structure": "a calculated one from the Open Quantum Materials Database"}, "values": {"mean_charges_e": {"Hf": 1.76, "Zr": 1.67, "Pd": -0.47, "As": -0.83}, "charges_of_unlike_sites_e": {"Hf1": 1.72, "Hf2": 1.8, "Pd1": -0.4, "Pd2": -0.42, "Pd3": -0.54, "Pd4": -0.51, "As1": -0.61, "As2": -0.8, "As3": -1.04, "As4": -0.86}, "mean_basin_volumes_Å3": {"Hf": 13.8, "Zr": 14.0, "Pd": 18.2, "As": 21.0}}, "ground_state": {"method": "r²SCAN", "program": "our DFT code", "energy_above_hull_meV_per_atom": 0, "magnetic_order": "none"}, "run_times": {"this_property": ["Our DFT code, r²SCAN single point with Bader charges (11 atoms, 450 k-points): 38 s on 16 vCPUs (AMD EPYC)."]}}